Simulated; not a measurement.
{"property": "core-level binding energies and their shifts (XPS)", "surface": "bare Si(111), with adatoms and rest atoms (2×2)", "species": "MeOH (methanol), adsorbed whole. Its O is bonded to 1 Si of the surface.", "structure_from": "r²SCAN+rVV10 in our DFT code relaxed it, after a search with a learned potential. It's the lowest structure found in which the adsorbate stays whole, and its reactions, which may lead lower, weren't searched for. In that functional it lies at -0.58 eV from the clean slab and the free adsorbate.", "series": ["Core levels after adsorption of water and the alcohols, ROH, on bare Si(111), with adatoms and rest atoms (2×2), changing the group R", "Core levels after adsorption of MeOH on Si(111), changing how the surface is ended"], "slab": "The slab was cut from the bulk crystal, with 3 bilayers, adatoms on T4 sites and an H-capped back. The lowest bilayer and its H are held. Here its cell has 75 Si, 16 H, C and O in all, on 1.54 nm², which makes 0.65 of the added species per nm². The (2×2) pattern is a model of the real face's larger 7×7 reconstruction.", "definition": "A binding energy is the energy that takes one electron out of that atom's core shell, with the other electrons relaxed and the nuclei held, as in the main line of an X-ray photoelectron spectrum (XPS). It counts from the clean face's vacuum level, with the substrate's own lines held where they are on the clean face, as spectra are aligned in practice. A measured spectrum counts from the sample's Fermi level, and so lies several eV lower, so it's the distances between the lines here, the substrate's included, that compare with one. A shift is this line less the other, so that a positive one is a higher binding energy. Its initial-state part is the change in the depth of the shell's Kohn–Sham level without a hole, and its final-state part is the rest, which is negative where the hole is better screened. Satellites, multiplets and vibrations are left out.", "method": "Plane-wave PAW DFT in VASP 6.6.1, in r²SCAN, HSE06 and PBEsol, all on that one structure, with a cutoff of 450 eV, real-space projectors, Gaussian smearing of 0.05 eV, a shifted 2×2 mesh, and the Coulomb kernel cut off across the vacuum. The PAW files are Si_GW, H, C and O. Each energy is the difference of two self-consistent total energies, with and without the hole (ΔSCF). The hole is spherical and has no spin, and the rest of the core is frozen. The runs have no spin. The electron leaves the slab. Our own classical correction turns the thin slab, with a hole in every cell, into a thick solid with one hole. It treats the hole as a charge in a layered dielectric (after Komsa and Pasquarello, Phys. Rev. Lett. 110, 095505, 2013), whose permittivity is the slab's own answer to a field in r²SCAN. With a hole the bands' fillings are held, with few or no empty bands, so VASP's warnings of too few bands and of their order are expected. The energy is minimised until a step gains under 3 meV, or for at most 16 steps (twice, if those still gain over 30), in PBEsol from the ground state's orbitals, and then in each other functional from the last one's. That aims at the state which grows out of the ground state, though where the hole pulls an empty level down, electrons can drift into it. HSE06 took one point of that mesh, plus r²SCAN's change from there to the whole mesh. Charges are Bader's, from critic2, and count the hole's own. They're only a rough guide to a shift, since a hole makes its atom's basin swell, and the border between two atoms of one element moves easily. So a species' gain of Bader electrons overstates what the hole draws from the slab, most of all where its atom is bonded to the surface. A bond here is a distance within about 0.4 Å of the sum of two covalent radii.", "scale": "The calculation gives only differences, so each functional is made to match one measured line of each element, which no shift depends on: O 1s at 539.9 eV in H2O gas (as given by Ozaki et al., 2016); C 1s at 290.84 eV in CH4 gas (as given by Wang and Chong, 2025); Si 2p3/2 at 107.1 eV in SiH4 gas (our estimate from the 107.3 eV that Ozaki et al., 2016 give for Si 2p, which we take for the doublet's centre).", "known_errors": "Our lab check was on bare and ended faces of Si, Ge, diamond and SiC, small organic molecules on Si and Ge, and bare III–V faces. r²SCAN missed 31 measured shifts between two lines of one element in one sample by 0.12 eV on average, or 25% of their mean size (HSE06 by 0.12 eV and PBEsol by 0.14 eV), and by 0.6 at most, and had the right sign in 24 of the 25 of 0.2 eV or more. It missed 6 distances between lines of unlike elements by 0.17 eV on average, or 0.06% (HSE06 by 0.16 eV and PBEsol by 0.24 eV), and by 0.3 at most. In a change of those from one species or surface to another it missed by 0.23 eV, or 25% of the changes' mean size. That met our own marks. On the molecules by which we chose the PAW files, r²SCAN's shifts differed on average from those of all-electron PySCF, whose whole core relaxes, by 0.03 eV for O (2%; 8 molecules; 0.05 eV in the final-state part alone), 0.05 eV for C (1%; 10 molecules; 0.03 eV in the final-state part alone) and 0.18 eV for Si (7%; 6 molecules; 0.11 eV in the final-state part alone). In tests on a few insulators and semiconductors, a line moved by 0.03 eV on average and 0.16 at most with the holes twice as far apart, at the same coverage (21 holes, in PBEsol); by 0.03 eV on average and 0.10 at most with a thicker slab (9 holes, in PBEsol); by 0.01 eV on average and 0.08 at most with a finer k-mesh (15 holes, in PBEsol); by 0.03 eV on average and 0.13 at most with a cutoff of 600 eV and exact projectors (9 holes, in r²SCAN). No shift of a surface species from a free molecule was checked against measurements, and such a one also has the error of the face's vacuum level. The lines are for this coverage, and include the field of the species in the other cells. In three PBEsol tests outside metals, a quarter of the coverage moved a line by 0.14 to 0.37 eV, or 14 to 27% of the species' change to the vacuum level. A line also depends on its structure: bonds 0.02 Å shorter moved one molecule's Hf 4f by 0.22 eV.", "substrate": {"about": "Its own lines are of a hole on one atom near the clean slab's middle, which is only 4 Å under its outermost atoms, moved by their initial-state shifts to the mean of that element's atoms there.", "binding_energy_eV": {"Si 2p3/2": {"r²SCAN": 104.08, "HSE06": 104.1, "PBEsol": 104.23}}, "electronic_permittivity_in_the_slab's_middle_in_r²SCAN": 15.6, "change_of_the_vacuum_level_from_the_clean_face's_in_r²SCAN_eV": -1.03}, "lines": [{"line": "O 1s", "atom": "O1", "which_is": "O in MeOH, bonded to H and C, and to Si of the surface", "atoms_like_it_with_itself": 1, "bond_lengths_ang": {"H": [0.97], "C": [1.46], "surface Si": [2.01]}, "height_over_the_clean_face's_outermost_heavy_atom_ang": 2.0, "doubt": "Its energy was slow to settle, probably as electrons drifted into a level that the hole pulls down. So every functional's value may include some or all of that transfer, and a measured line may be split, or lie higher. ", "binding_energy_eV": {"r²SCAN": 539.91, "HSE06": 539.9, "PBEsol": 539.81}, "shifts": [{"from": "free MeOH's O bonded to H and C", "eV": {"r²SCAN": 0.81, "HSE06": 0.8, "PBEsol": 0.63}, "initial-state_part_in_r²SCAN_eV": 3.83, "final-state_part_in_r²SCAN_eV": -3.02}], "in_r²SCAN": {"bader_charge_without_and_with_the_hole_e": [-1.27, -0.83], "species'_gain_of_bader_electrons_with_the_hole": 0.27, "correction_for_the_hole's_images_already_included_eV": 2.11}}, {"line": "C 1s", "atom": "C2", "which_is": "C in MeOH, bonded to 3 H and O", "atoms_like_it_with_itself": 1, "bond_lengths_ang": {"H": [1.09, 1.09, 1.09], "O": [1.46]}, "height_over_the_clean_face's_outermost_heavy_atom_ang": 2.5, "doubt": "Its energy was slow to settle, probably as electrons drifted into a level that the hole pulls down. So every functional's value may include some or all of that transfer, and a measured line may be split, or lie higher. ", "binding_energy_eV": {"r²SCAN": 292.56, "HSE06": 292.63, "PBEsol": 292.38}, "shifts": [{"from": "free MeOH's C bonded to 3 H and O", "eV": {"r²SCAN": 0.05, "HSE06": 0.1, "PBEsol": -0.1}, "initial-state_part_in_r²SCAN_eV": 2.25, "final-state_part_in_r²SCAN_eV": -2.2}], "in_r²SCAN": {"bader_charge_without_and_with_the_hole_e": [0.34, -0.67], "species'_gain_of_bader_electrons_with_the_hole": 0.29, "correction_for_the_hole's_images_already_included_eV": 2.25}}, {"line": "Si 2p3/2", "atom": "Si3", "which_is": "surface Si bonded to 4 Si, and to O of the species", "atoms_like_it_with_itself": 1, "bond_lengths_ang": {"Si": [2.43, 2.43, 2.43, 2.46], "species O": [2.01]}, "height_over_the_clean_face's_outermost_heavy_atom_ang": 0.0, "binding_energy_eV": {"r²SCAN": 105.23, "HSE06": 105.33, "PBEsol": 105.25}, "shifts": [{"from": "the substrate's own line", "eV": {"r²SCAN": 1.15, "HSE06": 1.22, "PBEsol": 1.03}, "initial-state_part_in_r²SCAN_eV": 1.27, "final-state_part_in_r²SCAN_eV": -0.12}], "in_r²SCAN": {"bader_charge_without_and_with_the_hole_e": [0.25, -0.48], "correction_for_the_hole's_images_already_included_eV": 1.75}}], "agreement_of_the_functionals": {"shifts_whose_sign_they_agree_on": 2, "shifts_whose_sign_they_disagree_on": 1, "their_mean_span": "0.19 eV, or 29% of the shifts' mean size"}, "clean_face's_top_atoms'_binding_energies_in_r²SCAN_eV": ["Si bonded to 4 Si, 0.0 Å deep: 104.58", "Si bonded to 3 Si, 0.7 Å deep: 103.16", "Si bonded to 4 Si, 1.3 Å deep: 104.15", "Si bonded to 4 Si, 1.8 Å deep: 104.14"], "structure": {"about": "In Å, with z along the outward normal. The atoms with lines are numbered, and the rest of the species and the slab's nearest atoms follow.", "cell_ang": [[13.315, 0.0, 0.0], [-6.657, 11.531, 0.0], [0.0, 0.0, 24.0]], "atoms": ["O1 0.00 0.00 0.00", "C2 -0.90 1.03 0.52", "Si3 0.19 -0.01 -2.00", "H -1.92 0.84 0.17", "H -0.83 1.02 1.60", "H -0.55 1.97 0.11", "H -0.30 -0.88 0.29", "Si -1.87 -0.01 -3.27", "Si 1.23 -1.81 -3.26", "Si 1.23 1.78 -3.26", "Si 0.20 -0.01 -4.45"]}, "run_times": ["the ground state of a slab in VASP, in PBEsol and then r²SCAN, with its answer to a field (93 atoms): 1,027 s on 16 vCPUs (Intel Xeon).", "the ground state of a slab in VASP, in PBEsol and then r²SCAN and then HSE06 (93 atoms): 1,030 s on 16 vCPUs (Intel Xeon).", "a core hole of a slab in VASP, in PBEsol and then r²SCAN, 3 runs (93 atoms): 480 to 531 s each on 16 vCPUs (AMD EPYC, Intel Xeon).", "a core hole of a slab in VASP, in PBEsol and then r²SCAN and then HSE06, 3 runs (93 atoms): 493 to 703 s each on 16 vCPUs (AMD EPYC, Intel Xeon)."]}